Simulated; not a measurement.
{"material": "amorphous B₀.₅Si₀.₅O₁.₀₇N₀.₄₆ on Ge", "family": "amorphous insulators on silicon, germanium and other cubic channels", "design": {"channel": "Ge", "host": "B", "guest": "Si", "share": 0.5, "nitrogen": 0.3}, "what": "one periodic stack of amorphous B₀.₅Si₀.₅O₁.₀₇N₀.₄₆ and Ge(001), with two interfaces", "formula": "B32Ge88N34O77Si32", "method": "A stack is periodic, with two abrupt interfaces on Ge(001), and has no native oxide, interlayer, hydrogen or fixed charge. The insulator has just enough extra anions to take the electrons of the faces' cut bonds. The insulator was melted and quenched between the faces by the learned potential PET-MAD, with every mass set to 25 u, under restraints that keep the channel whole, its back bonds free of anions, the anions apart and the film unpolarised. Then r²SCAN relaxed it for up to about eight steps at one k-point, with the channel's inner planes held, and lined up the two sides by the potentials at their atoms. The insulator's edges are medians over 6 cells of the glass alone, which PET-MAD quenched and r²SCAN relaxed. They are from PBE0 with 1/ε∞ of exact exchange, in one snapshot of PET-MAD's zero-point and 300 K vibrations. The channel's edges are HSE06's at r²SCAN's lattice, with the valence edge raised as spin–orbit coupling raises r²SCAN's. The code is our DFT code, but for the channel's lattice and spin–orbit shift and the glass's ε∞, which are VASP's.", "check_against_measurements": {"summary": "This method failed its check, against internal photoemission from one group on 12 channels and photoemission from seven groups on silicon. Between channels, a change in the insulator's conduction edge over the channel's valence edge was 0.68 eV off (root mean square), where 0.5 was allowed and predicting no change gives 0.70. A change of insulator was 0.69 eV off for electrons, against 0.64, and 0.87 for holes, against 0.92. Without silica, both were about twice as far off as predicting no change. Against internal photoemission, the conduction edges of insulators other than silica lay 0.5 eV too low on silicon, on average, and 0.5 eV too high on germanium. Barriers for holes were 0.7 eV too high on average, and Al₂O₃'s and HfO₂'s on silicon 0.9 to 2.3 eV too high. Nine of the alloy channels weren't compared, SiGe among them. The channel's gap, which the barrier for electrons subtracts, is unchecked, as are the density, the permittivity and the bonds.", "properties": {}}, "caveats": ["The potential feels no long-range field, and it sets where the ions near the interface end up, and so the interface's dipole. Melting eight pairs again in r²SCAN moved their mean barriers by up to 0.7 eV, and the standard errors leave that out.", "A stack has a gap if r²SCAN gives it over 0.3 eV at its one k-point. The others are averaged in, and the mean is unsound if they are the majority.", "By our own rule, a cell is partly crystallised if its cations' strongest Bragg peak is over half a perfect crystal's. Glassy ones have 0.15 to 0.4 of it, and some lie between.", "The hybrid's gaps of these glasses can miss those of real films by about 2 eV either way. Silica's is 9.9 eV against a measured 8.9 (Afanas'ev and Stesmans, 2000)."], "this_stack": {"electron_barrier_ev": null, "hole_barrier_ev": null, "r2scan_gap_at_one_k_point_ev": 0.05}, "mean_of_all_stacks": {"electron_barrier_ev": null, "hole_barrier_ev": null, "percent_with_a_gap": 0.0}, "partly_crystallised": false, "strongest_bragg_peak_of_the_cations": 0.146, "mean_atom_of_the_channel_faces": {"bonds_to_insulator_anions": 1.75, "bonds_to_insulator_cations": 0.125, "bonds_along_the_face": 0.125, "share_with_under_four_bonds": 0.188}, "largest_force_left_ev_angstrom": 0.53, "quench_ps": 13.8, "structure_from_learned_potential": {"lattice_angstrom": [[11.361, 0.0, 0.0], [0.0, 11.361, 0.0], [0.0, 0.0, 32.746]], "sites_fractional": [["Ge", 0.0231, 0.9749, 0.4445], ["Ge", 0.2537, 0.2919, 0.4336], ["Ge", 0.0492, 0.5653, 0.4465], ["Ge", 0.249, 0.7587, 0.4274], ["Ge", 0.4676, 0.9502, 0.439], ["Ge", 0.7884, 0.2781, 0.4295], ["Ge", 0.5371, 0.5423, 0.4292], ["Ge", 0.6904, 0.7098, 0.4313], ["Ge", 0.1252, 0.4114, 0.3885], ["Ge", 0.3741, 0.1275, 0.3998], ["Ge", 0.1297, 0.8857, 0.3858], ["Ge", 0.3759, 0.6242, 0.3888], ["Ge", 0.6308, 0.3802, 0.3908], ["Ge", 0.89, 0.1105, 0.3978], ["Ge", 0.6139, 0.8708, 0.3897], ["Ge", 0.8771, 0.6316, 0.3944], ["Ge", 0.004, 0.2544, 0.3506], ["Ge", 0.2586, 0.0132, 0.3476], ["Ge", 0.9975, 0.7542, 0.3476], ["Ge", 0.2564, 0.5074, 0.3435], ["Ge", 0.5005, 0.2465, 0.3512], ["Ge", 0.7508, 0.0007, 0.3505], ["Ge", 0.4968, 0.7491, 0.345], ["Ge", 0.758, 0.5053, 0.3473], ["Ge", 0.125, 0.125, 0.3036], ["Ge", 0.375, 0.375, 0.3036], ["Ge", 0.125, 0.625, 0.3036], ["Ge", 0.375, 0.875, 0.3036], ["Ge", 0.625, 0.125, 0.3036], ["Ge", 0.875, 0.375, 0.3036], ["Ge", 0.625, 0.625, 0.3036], ["Ge", 0.875, 0.875, 0.3036], ["Ge", 0.0, 0.0, 0.2602], ["Ge", 0.25, 0.25, 0.2602], ["Ge", 0.0, 0.5, 0.2602], ["Ge", 0.25, 0.75, 0.2602], ["Ge", 0.5, 0.0, 0.2602], ["Ge", 0.75, 0.25, 0.2602], ["Ge", 0.5, 0.5, 0.2602], ["Ge", 0.75, 0.75, 0.2602], ["Ge", 0.125, 0.375, 0.2168], ["Ge", 0.375, 0.125, 0.2168], ["Ge", 0.125, 0.875, 0.2168], ["Ge", 0.375, 0.625, 0.2168], ["Ge", 0.625, 0.375, 0.2168], ["Ge", 0.875, 0.125, 0.2168], ["Ge", 0.625, 0.875, 0.2168], ["Ge", 0.875, 0.625, 0.2168], ["Ge", 0.0, 0.25, 0.1735], ["Ge", 0.25, 0.0, 0.1735], ["Ge", 0.0, 0.75, 0.1735], ["Ge", 0.25, 0.5, 0.1735], ["Ge", 0.5, 0.25, 0.1735], ["Ge", 0.75, 0.0, 0.1735], ["Ge", 0.5, 0.75, 0.1735], ["Ge", 0.75, 0.5, 0.1735], ["Ge", 0.125, 0.125, 0.1301], ["Ge", 0.375, 0.375, 0.1301], ["Ge", 0.125, 0.625, 0.1301], ["Ge", 0.375, 0.875, 0.1301], ["Ge", 0.625, 0.125, 0.1301], ["Ge", 0.875, 0.375, 0.1301], ["Ge", 0.625, 0.625, 0.1301], ["Ge", 0.875, 0.875, 0.1301], ["Ge", 0.0009, 0.9957, 0.0849], ["Ge", 0.2555, 0.2445, 0.0872], ["Ge", 0.0106, 0.4915, 0.086], ["Ge", 0.2506, 0.7457, 0.0838], ["Ge", 0.5087, 0.9878, 0.0892], ["Ge", 0.7645, 0.2397, 0.0857], ["Ge", 0.5101, 0.4917, 0.0867], ["Ge", 0.7519, 0.7502, 0.0856], ["Ge", 0.1136, 0.3441, 0.0406], ["Ge", 0.3857, 0.1124, 0.05], ["Ge", 0.1255, 0.8732, 0.0397], ["Ge", 0.3823, 0.6127, 0.0428], ["Ge", 0.6427, 0.3662, 0.044], ["Ge", 0.8894, 0.1216, 0.0369], ["Ge", 0.6166, 0.8648, 0.0411], ["Ge", 0.892, 0.6278, 0.0463], ["Ge", 0.0448, 0.2015, 0.981], ["Ge", 0.2687, 0.9953, 0.0027], ["Ge", 0.9826, 0.764, 0.995], ["Ge", 0.2925, 0.4336, 0.0143], ["Ge", 0.5146, 0.23, 0.007], ["Ge", 0.7161, 0.0237, 0.0018], ["Ge", 0.5203, 0.7089, 0.9948], ["Ge", 0.7617, 0.5128, 0.0048], ["N", 0.6552, 0.6134, 0.637], ["Si", 0.7996, 0.3893, 0.8502], ["Si", 0.7372, 0.5964, 0.7934], ["B", 0.4189, 0.8431, 0.87], ["O", 0.7931, 0.9998, 0.6792], ["O", 0.1599, 0.601, 0.8939], ["O", 0.2676, 0.8565, 0.6693], ["Si", 0.2443, 0.5003, 0.6915], ["O", 0.4938, 0.6313, 0.6957], ["N", 0.1897, 0.8997, 0.794], ["Si", 0.7637, 0.0495, 0.5586], ["Si", 0.149, 0.9361, 0.6747], ["N", 0.1068, 0.9347, 0.5626], ["B", 0.0901, 0.8042, 0.5684], ["N", 0.9085, 0.0725, 0.544], ["O", 0.727, 0.9306, 0.5346], ["O", 0.3205, 0.0316, 0.585], ["O", 0.2507, 0.7684, 0.9424], ["Si", 0.7112, 0.6207, 0.9376], ["N", 0.9836, 0.8662, 0.4861], ["B", 0.5653, 0.1973, 0.5376], ["B", 0.7184, 0.2396, 0.6959], ["O", 0.3135, 0.3398, 0.8279], ["O", 0.426, 0.5636, 0.618], ["O", 0.1419, 0.0285, 0.6381], ["N", 0.8905, 0.3732, 0.4562], ["O", 0.6783, 0.1569, 0.5423], ["O", 0.6954, 0.9674, 0.7547], ["B", 0.6126, 0.7699, 0.8401], ["O", 0.3761, 0.3326, 0.6213], ["Si", 0.9098, 0.413, 0.6203], ["N", 0.959, 0.2801, 0.6031], ["Si", 0.4468, 0.396, 0.5046], ["B", 0.3905, 0.6559, 0.7825], ["O", 0.6598, 0.5776, 0.7519], ["B", 0.6375, 0.0713, 0.9366], ["O", 0.3744, 0.9068, 0.9773], ["B", 0.3519, 0.9162, 0.6907], ["Si", 0.1806, 0.2918, 0.8298], ["B", 0.7535, 0.0738, 0.6489], ["O", 0.4865, 0.7282, 0.7723], ["B", 0.4412, 0.075, 0.7669], ["O", 0.1576, 0.063, 0.9047], ["O", 0.9613, 0.8189, 0.8267], ["B", 0.2745, 0.8205, 0.8091], ["O", 0.9131, 0.3052, 0.8364], ["Si", 0.743, 0.7362, 0.647], ["N", 0.5109, 0.5235, 0.4851], ["O", 0.157, 0.0052, 0.7183], ["O", 0.0298, 0.7131, 0.9472], ["O", 0.2593, 0.4254, 0.9312], ["Si", 0.6371, 0.5885, 0.5064], ["N", 0.0927, 0.7368, 0.5327], ["O", 0.0295, 0.4626, 0.9403], ["O", 0.7705, 0.0543, 0.6084], ["N", 0.5192, 0.7616, 0.8704], ["O", 0.4884, 0.2326, 0.84], ["N", 0.5271, 0.8033, 0.5511], ["B", 0.9153, 0.4784, 0.9257], ["O", 0.4193, 0.544, 0.7671], ["Si", 0.5263, 0.6159, 0.7429], ["O", 0.321, 0.094, 0.7692], ["Si", 0.1794, 0.0417, 0.5903], ["O", 0.7954, 0.4507, 0.5957], ["O", 0.105, 0.8187, 0.8794], ["N", 0.0286, 0.8481, 0.6776], ["O", 0.1953, 0.546, 0.6476], ["O", 0.1696, 0.1548, 0.8398], ["O", 0.0375, 0.9989, 0.8509], ["O", 0.499, 0.0175, 0.7968], ["O", 0.3483, 0.8554, 0.4538], ["Si", 0.0285, 0.3348, 0.479], ["B", 0.7767, 0.8591, 0.9474], ["Si", 0.3617, 0.3262, 0.937], ["Si", 0.617, 0.1943, 0.8588], ["N", 0.0603, 0.7474, 0.7492], ["O", 0.2433, 0.6182, 0.7185], ["O", 0.6682, 0.6702, 0.8275], ["O", 0.5466, 0.2927, 0.5117], ["Si", 0.7718, 0.9094, 0.7173], ["B", 0.2226, 0.1263, 0.9314], ["Si", 0.438, 0.4363, 0.5955], ["N", 0.1253, 0.7019, 0.4577], ["O", 0.8583, 0.6603, 0.7824], ["B", 0.3661, 0.8283, 0.9412], ["O", 0.3607, 0.8582, 0.8347], ["O", 0.9167, 0.5789, 0.478], ["N", 0.7165, 0.9721, 0.9469], ["O", 0.1055, 0.4546, 0.4809], ["B", 0.5258, 0.2297, 0.7146], ["B", 0.1237, 0.0719, 0.8646], ["O", 0.1067, 0.5351, 0.7773], ["N", 0.8885, 0.7012, 0.6403], ["O", 0.7497, 0.7577, 0.9254], ["N", 0.898, 0.8676, 0.7411], ["Si", 0.6151, 0.8538, 0.5153], ["O", 0.3917, 0.4318, 0.549], ["O", 0.4809, 0.7813, 0.6348], ["Si", 0.6389, 0.9936, 0.7997], ["B", 0.4293, 0.3382, 0.837], ["B", 0.891, 0.3572, 0.7066], ["Si", 0.2478, 0.9755, 0.7563], ["Si", 0.1402, 0.4663, 0.9072], ["O", 0.6058, 0.1106, 0.899], ["O", 0.3468, 0.3502, 0.4726], ["Si", 0.6719, 0.5164, 0.5976], ["N", 0.1886, 0.1132, 0.9747], ["O", 0.3774, 0.8944, 0.9042], ["O", 0.6851, 0.1137, 0.8241], ["B", 0.0395, 0.879, 0.8512], ["O", 0.1102, 0.2456, 0.4526], ["O", 0.7322, 0.4911, 0.4873], ["N", 0.123, 0.1768, 0.5776], ["Si", 0.172, 0.653, 0.76], ["N", 0.6647, 0.7283, 0.4871], ["B", 0.4374, 0.0565, 0.5806], ["Si", 0.5683, 0.4381, 0.886], ["N", 0.1063, 0.3724, 0.8673], ["O", 0.6917, 0.8343, 0.6152], ["N", 0.0493, 0.7524, 0.6062], ["B", 0.9819, 0.3737, 0.8624], ["Si", 0.5542, 0.8499, 0.5981], ["N", 0.8999, 0.453, 0.8832], ["O", 0.9467, 0.3995, 0.7402], ["N", 0.2772, 0.6974, 0.7946], ["O", 0.8291, 0.2554, 0.7105], ["N", 0.0117, 0.5225, 0.6098], ["B", 0.9994, 0.8212, 0.72], ["N", 0.5032, 0.1141, 0.7309], ["O", 0.12, 0.3093, 0.7857], ["B", 0.0871, 0.2719, 0.6051], ["Si", 0.0157, 0.9764, 0.5232], ["O", 0.3666, 0.4297, 0.6858], ["N", 0.6529, 0.622, 0.9864], ["N", 0.8167, 0.5175, 0.9499], ["O", 0.6502, 0.5829, 0.5547], ["O", 0.5234, 0.9922, 0.5995], ["O", 0.578, 0.4089, 0.5983], ["B", 0.98, 0.6455, 0.6138], ["O", 0.3106, 0.2026, 0.9189], ["O", 0.8934, 0.4138, 0.6697], ["O", 0.5576, 0.9525, 0.4827], ["B", 0.436, 0.1098, 0.6926], ["N", 0.3906, 0.3287, 0.9879], ["O", 0.6558, 0.8776, 0.8276], ["O", 0.7618, 0.4679, 0.8117], ["B", 0.1223, 0.4787, 0.625], ["O", 0.7201, 0.7913, 0.6934], ["O", 0.6274, 0.2929, 0.7167], ["N", 0.6078, 0.1304, 0.9758], ["O", 0.1508, 0.3599, 0.6224], ["N", 0.4672, 0.7311, 0.9431], ["B", 0.525, 0.6881, 0.9062], ["O", 0.3582, 0.9023, 0.732], ["O", 0.3977, 0.0153, 0.6719], ["O", 0.4829, 0.4446, 0.8458], ["B", 0.0663, 0.766, 0.4931], ["B", 0.3894, 0.3314, 0.6626], ["O", 0.9838, 0.2901, 0.5222], ["O", 0.6965, 0.1753, 0.6615], ["Si", 0.94, 0.7759, 0.7808], ["Si", 0.9805, 0.1968, 0.5593], ["N", 0.4371, 0.2329, 0.6829], ["O", 0.079, 0.0593, 0.4871], ["N", 0.6028, 0.5764, 0.9045], ["B", 0.8454, 0.4841, 0.4755], ["N", 0.6776, 0.332, 0.8723], ["Si", 0.0817, 0.4113, 0.7546], ["O", 0.4863, 0.3604, 0.9172], ["O", 0.157, 0.405, 0.7126], ["Si", 0.5087, 0.6462, 0.6469], ["B", 0.9876, 0.7856, 0.6432], ["O", 0.8623, 0.8553, 0.9782], ["Si", 0.1403, 0.7295, 0.9156], ["O", 0.4672, 0.1498, 0.5555]]}, "structure_after_r2scan": {"lattice_angstrom": [[11.361, 0.0, 0.0], [0.0, 11.361, 0.0], [0.0, 0.0, 32.746]], "sites_fractional": [["Ge", 0.0106, 0.9708, 0.4414], ["Ge", 0.2557, 0.2875, 0.4344], ["Ge", 0.0864, 0.5517, 0.4439], ["Ge", 0.2483, 0.7641, 0.4273], ["Ge", 0.463, 0.9537, 0.4394], ["Ge", 0.7838, 0.2709, 0.4254], ["Ge", 0.5392, 0.5447, 0.4295], ["Ge", 0.674, 0.7214, 0.4306], ["Ge", 0.1364, 0.4016, 0.3877], ["Ge", 0.3725, 0.1268, 0.4005], ["Ge", 0.1306, 0.8887, 0.3858], ["Ge", 0.3738, 0.6251, 0.3909], ["Ge", 0.627, 0.3818, 0.3898], ["Ge", 0.8837, 0.1028, 0.3958], ["Ge", 0.6038, 0.8785, 0.3882], ["Ge", 0.8491, 0.6559, 0.3917], ["Ge", 0.0004, 0.2516, 0.3502], ["Ge", 0.2591, 0.0135, 0.347], ["Ge", 0.001, 0.7543, 0.348], ["Ge", 0.2596, 0.5102, 0.3431], ["Ge", 0.4984, 0.2462, 0.3505], ["Ge", 0.7471, 0.9985, 0.3483], ["Ge", 0.4938, 0.7475, 0.3447], ["Ge", 0.7566, 0.5044, 0.3466], ["Ge", 0.125, 0.125, 0.3036], ["Ge", 0.375, 0.375, 0.3036], ["Ge", 0.125, 0.625, 0.3036], ["Ge", 0.375, 0.875, 0.3036], ["Ge", 0.625, 0.125, 0.3036], ["Ge", 0.875, 0.375, 0.3036], ["Ge", 0.625, 0.625, 0.3036], ["Ge", 0.875, 0.875, 0.3036], ["Ge", 0.0, 0.0, 0.2602], ["Ge", 0.25, 0.25, 0.2602], ["Ge", 0.0, 0.5, 0.2602], ["Ge", 0.25, 0.75, 0.2602], ["Ge", 0.5, 0.0, 0.2602], ["Ge", 0.75, 0.25, 0.2602], ["Ge", 0.5, 0.5, 0.2602], ["Ge", 0.75, 0.75, 0.2602], ["Ge", 0.125, 0.375, 0.2168], ["Ge", 0.375, 0.125, 0.2168], ["Ge", 0.125, 0.875, 0.2168], ["Ge", 0.375, 0.625, 0.2168], ["Ge", 0.625, 0.375, 0.2168], ["Ge", 0.875, 0.125, 0.2168], ["Ge", 0.625, 0.875, 0.2168], ["Ge", 0.875, 0.625, 0.2168], ["Ge", 0.0, 0.25, 0.1735], ["Ge", 0.25, 0.0, 0.1735], ["Ge", 0.0, 0.75, 0.1735], ["Ge", 0.25, 0.5, 0.1735], ["Ge", 0.5, 0.25, 0.1735], ["Ge", 0.75, 0.0, 0.1735], ["Ge", 0.5, 0.75, 0.1735], ["Ge", 0.75, 0.5, 0.1735], ["Ge", 0.125, 0.125, 0.1301], ["Ge", 0.375, 0.375, 0.1301], ["Ge", 0.125, 0.625, 0.1301], ["Ge", 0.375, 0.875, 0.1301], ["Ge", 0.625, 0.125, 0.1301], ["Ge", 0.875, 0.375, 0.1301], ["Ge", 0.625, 0.625, 0.1301], ["Ge", 0.875, 0.875, 0.1301], ["Ge", 0.9975, 0.9965, 0.0851], ["Ge", 0.2527, 0.2464, 0.0873], ["Ge", 0.0066, 0.4941, 0.0861], ["Ge", 0.2463, 0.746, 0.0843], ["Ge", 0.5056, 0.9894, 0.0892], ["Ge", 0.7604, 0.2437, 0.0858], ["Ge", 0.506, 0.4946, 0.0868], ["Ge", 0.7476, 0.7523, 0.0855], ["Ge", 0.1025, 0.3416, 0.0416], ["Ge", 0.3769, 0.1099, 0.0498], ["Ge", 0.1154, 0.8687, 0.0397], ["Ge", 0.3735, 0.6126, 0.0429], ["Ge", 0.632, 0.3654, 0.0438], ["Ge", 0.8811, 0.122, 0.0382], ["Ge", 0.6088, 0.8646, 0.0404], ["Ge", 0.88, 0.6233, 0.0459], ["Ge", 0.0301, 0.2023, 0.9838], ["Ge", 0.2544, 0.9943, 0.0038], ["Ge", 0.9641, 0.7621, 0.9957], ["Ge", 0.2815, 0.4303, 0.0162], ["Ge", 0.5032, 0.2298, 0.0074], ["Ge", 0.7081, 0.0242, 0.0023], ["Ge", 0.5036, 0.7122, 0.9946], ["Ge", 0.7433, 0.515, 0.0045], ["N", 0.6244, 0.6162, 0.6339], ["Si", 0.7754, 0.3893, 0.8496], ["Si", 0.7094, 0.5949, 0.7923], ["B", 0.386, 0.8382, 0.8686], ["O", 0.7667, 0.9982, 0.6798], ["O", 0.143, 0.5962, 0.8961], ["O", 0.2368, 0.8565, 0.6646], ["Si", 0.2138, 0.4977, 0.689], ["O", 0.4667, 0.6305, 0.693], ["N", 0.1652, 0.8938, 0.7892], ["Si", 0.7444, 0.0463, 0.5593], ["Si", 0.1174, 0.9341, 0.6711], ["N", 0.0847, 0.9295, 0.5593], ["B", 0.0622, 0.7994, 0.5664], ["N", 0.8871, 0.0679, 0.5427], ["O", 0.7122, 0.9247, 0.5369], ["O", 0.296, 0.0271, 0.583], ["O", 0.2277, 0.7668, 0.9448], ["Si", 0.6888, 0.6205, 0.9371], ["N", 0.9776, 0.8606, 0.4831], ["B", 0.5441, 0.1927, 0.5371], ["B", 0.6868, 0.2412, 0.6936], ["O", 0.291, 0.3373, 0.8296], ["O", 0.3933, 0.5697, 0.6146], ["O", 0.1098, 0.0266, 0.6345], ["N", 0.8919, 0.3653, 0.4497], ["O", 0.6556, 0.1512, 0.5436], ["O", 0.6678, 0.9642, 0.7547], ["B", 0.5773, 0.7657, 0.8383], ["O", 0.3564, 0.3389, 0.6148], ["Si", 0.8887, 0.4046, 0.6218], ["N", 0.9393, 0.2768, 0.6011], ["Si", 0.4445, 0.4022, 0.5025], ["B", 0.3649, 0.6529, 0.7801], ["O", 0.6338, 0.578, 0.7502], ["B", 0.622, 0.0703, 0.9375], ["O", 0.3574, 0.9084, 0.9761], ["B", 0.3225, 0.9167, 0.6852], ["Si", 0.1586, 0.2891, 0.831], ["B", 0.7291, 0.0717, 0.649], ["O", 0.4583, 0.7281, 0.7692], ["B", 0.4125, 0.0763, 0.7635], ["O", 0.1301, 0.0635, 0.9066], ["O", 0.9379, 0.8157, 0.8271], ["B", 0.2498, 0.8152, 0.8066], ["O", 0.889, 0.3056, 0.8357], ["Si", 0.7135, 0.7358, 0.6467], ["N", 0.5302, 0.5193, 0.4859], ["O", 0.1274, 0.0039, 0.7148], ["O", 0.008, 0.7098, 0.9477], ["O", 0.2334, 0.4144, 0.9329], ["Si", 0.6553, 0.5902, 0.5051], ["N", 0.0623, 0.7244, 0.5322], ["O", 0.0053, 0.4588, 0.9401], ["O", 0.7536, 0.0529, 0.6089], ["N", 0.4828, 0.7532, 0.8681], ["O", 0.4644, 0.2287, 0.8418], ["N", 0.5159, 0.7917, 0.5502], ["B", 0.8922, 0.478, 0.9249], ["O", 0.3946, 0.5419, 0.7644], ["Si", 0.5005, 0.6156, 0.7402], ["O", 0.2907, 0.0894, 0.7673], ["Si", 0.1547, 0.0385, 0.5872], ["O", 0.7571, 0.4293, 0.6089], ["O", 0.0831, 0.8111, 0.8796], ["N", 0.9994, 0.8438, 0.6768], ["O", 0.1573, 0.5469, 0.6468], ["O", 0.1488, 0.1518, 0.8413], ["O", 0.0204, 0.9927, 0.8509], ["O", 0.4713, 0.0226, 0.7937], ["O", 0.3486, 0.8557, 0.4547], ["Si", 0.0173, 0.3347, 0.481], ["B", 0.7574, 0.8565, 0.9478], ["Si", 0.3405, 0.3204, 0.9382], ["Si", 0.5939, 0.1914, 0.8597], ["N", 0.0386, 0.7516, 0.7503], ["O", 0.2145, 0.6149, 0.7168], ["O", 0.6378, 0.669, 0.8257], ["O", 0.5309, 0.2898, 0.5115], ["Si", 0.7436, 0.9071, 0.7172], ["B", 0.2005, 0.1228, 0.933], ["Si", 0.4094, 0.4476, 0.5893], ["N", 0.1308, 0.6979, 0.4594], ["O", 0.8323, 0.6586, 0.7824], ["B", 0.3431, 0.8262, 0.9411], ["O", 0.3277, 0.8626, 0.833], ["O", 0.9173, 0.5758, 0.4378], ["N", 0.7012, 0.9708, 0.9475], ["O", 0.0672, 0.4672, 0.4889], ["B", 0.4929, 0.2324, 0.7097], ["B", 0.1024, 0.0691, 0.866], ["O", 0.0771, 0.532, 0.7755], ["N", 0.8582, 0.698, 0.6393], ["O", 0.7288, 0.7571, 0.9252], ["N", 0.871, 0.8633, 0.7407], ["Si", 0.604, 0.8491, 0.5156], ["O", 0.3664, 0.4413, 0.5422], ["O", 0.4529, 0.7847, 0.6332], ["Si", 0.6091, 0.9926, 0.7993], ["B", 0.407, 0.3348, 0.8381], ["B", 0.8738, 0.3483, 0.7071], ["Si", 0.2219, 0.9737, 0.7509], ["Si", 0.1177, 0.4611, 0.9082], ["O", 0.5855, 0.1088, 0.9002], ["O", 0.3534, 0.3726, 0.4651], ["Si", 0.6552, 0.5179, 0.5961], ["N", 0.1685, 0.1096, 0.9763], ["O", 0.3456, 0.8883, 0.9029], ["O", 0.6584, 0.1091, 0.8246], ["B", 0.0165, 0.8732, 0.8524], ["O", 0.1243, 0.2576, 0.4629], ["O", 0.7611, 0.5116, 0.4819], ["N", 0.1024, 0.1749, 0.5737], ["Si", 0.1459, 0.6479, 0.7589], ["N", 0.6658, 0.7324, 0.4868], ["B", 0.4123, 0.0532, 0.5776], ["Si", 0.5454, 0.4363, 0.8859], ["N", 0.0821, 0.3705, 0.8675], ["O", 0.6657, 0.8384, 0.6163], ["N", 0.0174, 0.7513, 0.6045], ["B", 0.9579, 0.3744, 0.8616], ["Si", 0.5311, 0.8485, 0.5965], ["N", 0.876, 0.4545, 0.8823], ["O", 0.9245, 0.3812, 0.7428], ["N", 0.2518, 0.6928, 0.7933], ["O", 0.7963, 0.2579, 0.7083], ["N", 0.9791, 0.5203, 0.6067], ["B", 0.9727, 0.8205, 0.7195], ["N", 0.467, 0.1174, 0.7267], ["O", 0.1033, 0.306, 0.7861], ["B", 0.0678, 0.2723, 0.6008], ["Si", 0.9942, 0.9748, 0.5203], ["O", 0.3366, 0.4312, 0.6801], ["N", 0.6342, 0.6232, 0.9861], ["N", 0.7948, 0.5177, 0.9494], ["O", 0.6868, 0.5791, 0.5525], ["O", 0.4997, 0.9901, 0.5959], ["O", 0.5495, 0.4272, 0.5875], ["B", 0.9481, 0.6424, 0.612], ["O", 0.2922, 0.1946, 0.9209], ["O", 0.9009, 0.4033, 0.6713], ["O", 0.5518, 0.9515, 0.4832], ["B", 0.4033, 0.1124, 0.6877], ["N", 0.3755, 0.3252, 0.9887], ["O", 0.6164, 0.8758, 0.827], ["O", 0.7343, 0.4671, 0.8112], ["B", 0.0925, 0.48, 0.6213], ["O", 0.6921, 0.7887, 0.6936], ["O", 0.594, 0.2958, 0.713], ["N", 0.5986, 0.1319, 0.9765], ["O", 0.13, 0.3643, 0.6163], ["N", 0.446, 0.7318, 0.9427], ["B", 0.4979, 0.685, 0.9052], ["O", 0.3295, 0.9015, 0.7266], ["O", 0.3672, 0.0167, 0.6669], ["O", 0.4615, 0.4418, 0.8453], ["B", 0.0571, 0.7608, 0.4921], ["B", 0.3632, 0.3349, 0.6563], ["O", 0.9527, 0.2853, 0.52], ["O", 0.6669, 0.1708, 0.6604], ["Si", 0.9139, 0.7741, 0.7811], ["Si", 0.9576, 0.193, 0.5576], ["N", 0.4074, 0.2352, 0.6772], ["O", 0.0501, 0.0628, 0.4842], ["N", 0.579, 0.5756, 0.9042], ["B", 0.8515, 0.4849, 0.4585], ["N", 0.6554, 0.3297, 0.8726], ["Si", 0.06, 0.404, 0.7545], ["O", 0.4615, 0.3593, 0.9168], ["O", 0.1339, 0.4, 0.7121], ["Si", 0.4783, 0.6481, 0.644], ["B", 0.957, 0.7826, 0.6423], ["O", 0.8412, 0.8502, 0.9795], ["Si", 0.1199, 0.7252, 0.9169], ["O", 0.4418, 0.1461, 0.5523]]}, "definitions": "The barrier for holes is the channel's valence edge less the insulator's, and that for electrons is the insulator's conduction edge less the channel's. By our own rule, the glass's valence edge passes over one filled level for every 20 anions, which in oxides usually puts it 0.2 to 0.7 eV under the highest, and with nitrogen can put it further. Its conduction edge passes over up to as many empty levels that are spread over fewer than ten atoms.", "notes_on_the_results": {"why_null": "Most of this design's stacks have no gap, so charge can cross their interfaces and pin the line-up. The mean barriers are left null, as are those of each stack with no gap."}, "run_times": ["r²SCAN and HSE06 on the channel's crystal in our DFT code (8 atoms): 44 s on 16 vCPUs (Intel Xeon).", "melt, quench and vibrations of the glass with PET-MAD, 6 runs (126 atoms): 2,983 to 3,091 s each on 4 vCPUs (AMD EPYC).", "r²SCAN relaxation of the glass in our DFT code, 6 runs (126 atoms): 103 to 476 s each on 16 vCPUs (AMD EPYC).", "levels of the glass in our DFT code, once with HSE06 and twice with dielectric-dependent PBE0, 6 runs (126 atoms): 282 to 423 s each on 16 vCPUs (AMD EPYC, Intel Xeon).", "melt and quench of the insulator on the channel with PET-MAD, 10 runs (263 atoms): 707 to 1,778 s each on 16 vCPUs (AMD EPYC, Intel Xeon).", "r²SCAN relaxation of the stack in our DFT code, 10 runs (263 atoms): 306 to 1,184 s each on 16 vCPUs (AMD EPYC, Intel Xeon)."]}